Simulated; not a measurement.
{"formula": "CoFeSb4O12", "space_group": "Cmmm", "property": "Bader charges", "method": {"name": "r²SCAN+U (U = 2.3 eV on Co and 2.5 eV on Fe), with Bader's analysis of the density", "program": "our DFT code", "known_error": "In our tests on over 100 crystals, our DFT code's and VASP's mean charges of an element differed by 0.01 e in the median, and by about 0.3 e at most, in perchlorates, where our DFT code's match a calculation with all the electrons."}, "notes": ["A Bader charge is not an oxidation state: in a salt it's usually smaller, and in an alloy it also counts how the atoms share the space.", "Our own script averages the atoms' charges, and gives any maximum of the density on a bond between two like atoms of a non-metal or metalloid to those atoms.", "The values leave out spin–orbit coupling.", "The remaining notes are on the crystal's structure and ground state.", "In our tests on oxides, the gap in r²SCAN with a U missed measured ones by 0.5 eV on average, and was about as often too wide as too narrow.", "r²SCAN+U can choose the wrong magnetic order, or give one to a crystal that really has none."], "caution": "The crystal's structure or ground state is in some doubt; see the notes after the results.", "values": {"mean_charges_e": {"Co": 1.47, "Fe": 1.54, "Sb": 3.1, "O": -1.28}, "mean_basin_volumes_Å3": {"Co": 8.9, "Fe": 9.1, "Sb": 9.0, "O": 12.6}}, "structure": {"cell": {"a": 6.613, "b": 6.622, "c": 9.358}, "sites": [["Co", "2a", 0, 0, 0], ["Fe", "2c", 0.5, 0, 0.5], ["Sb", "4k", 0, 0, 0.3315], ["Sb", "4l", 0, 0.5, 0.167], ["O", "4g", 0.3104, 0, 0], ["O", "4j", 0, 0.188, 0.5], ["O", "8n", 0, 0.1992, 0.1731], ["O", "8o", 0.3003, 0, 0.3251]], "relaxed_in": "r²SCAN+U (U = 2.3 eV on Co and 2.5 eV on Fe)", "starting_structure": "a guess, made by putting other elements into another crystal's structure, and relaxing or resizing it with learned potentials"}, "ground_state": {"method": "r²SCAN+U", "program": "our DFT code", "energy_above_hull_meV_per_atom": 0, "magnetic_order": "antiferromagnetic"}, "notes_on_the_results": {"notes": ["The remaining notes are on the crystal's structure and ground state.", "The ground state's band edges weren't searched for again with spin–orbit coupling, so its gap with that may be too wide."]}, "run_times": {"this_property": ["Our DFT code, r²SCAN+U single point with Bader charges (36 atoms, 216 k-points, spin-polarised): 2.4 min on 16 vCPUs (AMD EPYC)."]}}